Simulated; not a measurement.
{"formula": "Hg3BeTe4", "space_group": "I-42m", "property": "phonon spectrum", "method": {"name": "harmonic phonons by finite displacements in r²SCAN+rVV10", "program": "The DFT code for the forces and phonopy 4.13 for the interpolation, with our own scripts for the force constants and sums", "known_error": "In our tests of r²SCAN on insulators without moments, the highest optical frequency at Γ, without any longitudinal shift, was typically 1.3% from the measured one (91 crystals) and the entropy at 298 K 1.2% (62), with nine in ten within about 6 and 4%, but one soft polar mode was 30% too low."}, "notes": ["The force constants are from frozen waves at 4 distinct wavevectors, on a superlattice that is at least 12 Å across.", "The LO–TO splitting is from Born charges and ε∞ found by perturbation theory with r²SCAN.", "The optical frequencies at Γ are without the shift of the longitudinal modes.", "The sums over the modes are given whether or not the crystal survives to each temperature, and leave out anharmonicity and thermal expansion.", "An instability between the calculated wavevectors could be missed, as could a weak one to a uniform strain.", "The Debye temperature is that of a Debye spectrum with the same mean frequency, and can lie far from the usual one, which rests on the sound waves.", "The dispersion's lines are in the reciprocal axes of the conventional cell, and run from Γ up to the wave that doubles the primitive cell. A point with * is interpolated, which is least sure for the lowest branches, and can make a real mode imaginary. At ζ = 0 the longitudinal modes have their shift for that direction.", "Wavevectors q are in the reciprocal axes of the conventional cell.", "The values leave out spin–orbit coupling.", "The remaining notes are on the crystal's structure and ground state.", "The ground state's two gaps alone don't show whether spin–orbit coupling has inverted the bands.", "With spin–orbit coupling a gap in r²SCAN+rVV10 is usually too narrow, unless the bands are inverted, so it needn't be nearer the real one than the gap without."], "caution": "The crystal's structure or ground state is in some doubt; see the notes after the results.", "values": {"has_imaginary_modes": false, "highest_frequency_cm-1": 430, "optical_frequencies_at_gamma_cm-1": [19, 19, 29, 40, 44, 44, 100, 100, 108, 125, 126, 129, 133, 133, 135, 135, 139, 156, 408, 408, 423], "highest_longitudinal_frequency_at_gamma_cm-1": 428, "frequencies_at_zone_boundary_cm-1": {"q = (0, 0, 1)": [16, 18, 18, 23, 23, 34, 45, 45, 65, 96, 113, 113, 125, 127, 127, 132, 133, 133, 139, 143, 147, 416, 416, 427], "q = (1/2, 1/2, 0)": [19, 21, 22, 23, 26, 37, 44, 45, 75, 102, 109, 110, 122, 123, 124, 128, 129, 131, 144, 147, 151, 409, 425, 430], "q = (1/2, 0, 1/2)": [23, 26, 26, 27, 30, 43, 49, 49, 69, 95, 102, 107, 118, 123, 130, 132, 137, 138, 143, 147, 148, 410, 415, 415]}, "dispersion_cm-1": {"(ζ, 0, 0)": {"ζ = 0": [0, 0, 0, 19, 20, 29, 40, 44, 48, 100, 108, 113, 125, 126, 129, 133, 133, 135, 139, 139, 156, 408, 414, 423], "ζ = 1/4*": [17, 21, 22, 26, 27, 34, 42, 48, 49, 100, 105, 109, 120, 126, 126, 135, 135, 138, 139, 144, 154, 411, 414, 416], "ζ = 1/2*": [23, 24, 28, 28, 29, 42, 48, 53, 66, 97, 102, 107, 118, 123, 127, 134, 137, 140, 141, 147, 148, 411, 415, 415], "ζ = 3/4*": [20, 23, 25, 26, 28, 38, 43, 50, 67, 98, 106, 109, 122, 124, 130, 132, 134, 136, 142, 144, 146, 416, 416, 420], "ζ = 1": [16, 18, 18, 23, 23, 34, 45, 45, 65, 96, 113, 113, 125, 127, 127, 132, 133, 133, 139, 143, 147, 416, 416, 427]}, "(ζ, ζ, 0)": {"ζ = 0": [0, 0, 0, 19, 20, 29, 40, 44, 48, 100, 108, 113, 125, 126, 129, 133, 133, 135, 139, 139, 156, 408, 414, 423], "ζ = 1/8*": [12, 16, 21, 23, 27, 27, 41, 43, 50, 102, 106, 109, 124, 126, 127, 133, 134, 136, 140, 143, 155, 410, 414, 420], "ζ = 1/4*": [19, 24, 24, 25, 28, 39, 41, 48, 60, 97, 105, 111, 119, 126, 127, 129, 132, 138, 143, 147, 152, 412, 416, 418], "ζ = 3/8*": [21, 21, 23, 23, 31, 38, 42, 47, 70, 99, 109, 110, 119, 124, 125, 128, 130, 134, 146, 147, 150, 410, 423, 425], "ζ = 1/2": [19, 21, 22, 23, 26, 37, 44, 45, 75, 102, 109, 110, 122, 123, 124, 128, 129, 131, 144, 147, 151, 409, 425, 430]}, "(0, 0, ζ)": {"ζ = 0": [0, 0, 0, 19, 19, 29, 43, 44, 44, 100, 100, 122, 125, 126, 132, 133, 133, 135, 135, 139, 156, 408, 408, 428], "ζ = 1/4*": [10, 10, 19, 20, 20, 27, 43, 44, 44, 102, 102, 119, 125, 127, 132, 133, 133, 135, 135, 141, 155, 409, 409, 428], "ζ = 1/2*": [17, 17, 22, 22, 23, 33, 43, 43, 46, 106, 106, 110, 125, 130, 131, 131, 132, 134, 134, 144, 152, 412, 412, 428], "ζ = 3/4*": [18, 18, 18, 23, 23, 35, 44, 44, 58, 101, 111, 111, 125, 128, 128, 132, 133, 133, 135, 146, 147, 414, 414, 427], "ζ = 1": [16, 18, 18, 23, 23, 34, 45, 45, 65, 96, 113, 113, 125, 127, 127, 132, 133, 133, 139, 143, 147, 416, 416, 427]}}, "density_of_states": {"bin_width_cm-1": 25, "percent_of_modes": [12, 21, 4, 2, 18, 29, 1, 0, 0, 0, 0, 0, 0, 0, 0, 0, 12, 1]}, "mean_frequency_cm-1": 129, "mean_frequency_by_element_cm-1": {"Hg": 60, "Be": 404, "Te": 112}, "debye_temperature_of_the_mean_frequency_K": 247, "widest_gap_cm-1": 252, "branch_groups": [{"branches": 9, "range_cm-1": [0, 75], "kinetic_energy_percent": {"Hg": 72, "Te": 27}}, {"branches": 12, "range_cm-1": [95, 156], "kinetic_energy_percent": {"Te": 79, "Hg": 21}}, {"branches": 3, "range_cm-1": [408, 430], "kinetic_energy_percent": {"Be": 96}}], "zero_point_energy_meV_per_atom": 23.9, "vibrational_free_energy_meV_per_atom": {"50 K": 21, "100 K": 12, "200 K": -20, "298 K": -64, "600 K": -240, "1000 K": -533}, "vibrational_entropy_J_per_K_mol_atoms": {"50 K": 12.1, "100 K": 23.3, "200 K": 37.7, "298 K": 47.0, "600 K": 63.9, "1000 K": 76.5}, "isochoric_heat_capacity_J_per_K_mol_atoms": {"50 K": 13.1, "100 K": 18.9, "200 K": 22.5, "298 K": 23.7, "600 K": 24.6, "1000 K": 24.8}, "isochoric_specific_heat_at_298_K_J_per_g_K": 0.169, "mean_on_site_force_constant_N_per_m": {"Hg": 64, "Be": 89, "Te": 113}, "rms_displacement_along_one_axis_at_298_K_Å": {"Hg": 0.181, "Be": 0.128, "Te": 0.13}, "rms_displacement_along_one_axis_at_0_K_Å": {"Hg": 0.047, "Be": 0.074, "Te": 0.041}, "rms_displacement_by_axis_at_298_K_Å": {"Hg": {"c": 0.181, "perpendicular to c": 0.181}, "Be": {"c": 0.126, "perpendicular to c": 0.129}, "Te": {"c": 0.13, "perpendicular to c": 0.13}}}, "structure": {"cell": {"a": 6.3, "c": 12.514}, "sites": [["Hg", "2a", 0, 0, 0], ["Hg", "4d", 0, 0.5, 0.25], ["Be", "2b", 0, 0, 0.5], ["Te", "8i", 0.2239, 0.2239, 0.3861]], "relaxed_in": "r²SCAN+rVV10", "starting_structure": "a calculated one from the Alexandria database"}, "ground_state": {"method": "r²SCAN+rVV10", "program": "dft", "energy_above_hull_meV_per_atom": 14, "magnetic_order": "none"}, "notes_on_the_results": {"notes": ["The zone's boundary is listed only where a wave doubles the cell. The softest mode there has 75% of its kinetic energy on Hg and 25% on Te. Hg moves furthest.", "The remaining notes are on the crystal's structure and ground state.", "In r²SCAN+rVV10, a gap as narrow as this crystal's is often half the real one, or less."]}, "run_times": {"this_property": ["r²SCAN+rVV10 single point (8 atoms, 256 k-points): 26 s on 4 vCPUs (AMD EPYC).", "r²SCAN+rVV10 single point, 34 runs: from 17 s (8 atoms, 256 k-points) to 69 s (16 atoms, 128 k-points) on 16 vCPUs (AMD EPYC), summing to 22 min.", "r²SCAN DFPT permittivity and Born charges with their ground state (8 atoms, 147 k-points, further k-points of its own for the field's response): 54 s on 16 vCPUs (AMD EPYC).", "phonopy, phonon spectrum and thermal properties from given force constants (8 atoms): 3 s on 4 vCPUs (AMD EPYC).", "phonopy, phonon density of states from given force constants (8 atoms): 2 s on 4 vCPUs (AMD EPYC).", "phonopy, phonon dispersion from given force constants (8 atoms): 2 s on 4 vCPUs (AMD EPYC).", "Together these used 6.1 vCPU-hours."]}}